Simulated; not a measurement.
{"film": "amorphous In–Ga–Zn oxide (In:Ga:Zn = 3:2:1)", "defect": "one added H", "method": "Plane-wave PAW DFT in VASP 6.6.1, with the potentials In_d, Ga_d_GW, Zn, O and H, at 450 eV, in a periodic amorphous cell of about 72 metal atoms, made self-consistent at the one k-point (¼, ¼, ¼). Each run begins with a rough one in PBEsol, which in a charged cell gives a BRMIX warning, as it starts from neutral atoms. Every run is a single point at a structure that r²SCAN relaxed in our DFT code, in a cell that a learned potential had quenched. A defect's structure is a minimum from a search about one site. It needn't be the lowest there, nor its charge the stable one. The cell has one defect for about 100 O, and a uniform background cancels any charge. Its O are matched to the perfect film's by the least movement, which also names any vacant site, and a distance from the defect is from the nearest of that site and its H. r²SCAN and LAK are meta-GGAs, and HSE06 is a screened hybrid. A quadrupole coupling, as NMR sees it, is C_Q = eQV_zz/h, where V_zz is the largest principal value in size of the electric field gradient at the nucleus, with the atoms at rest and no spin. η is that tensor's asymmetry, from 0 to 1, and near 1 the sign of C_Q means little. Q is 2.85783 for ²H, −25.58 for ¹⁷O, 772 for ¹¹⁵In, 107 for ⁷¹Ga and 122 for ⁶⁷Zn, in mb (Pyykkö, Mol. Phys. 116, 1328, 2018), the last good to 8%. The cores are frozen, so their polarisation is left out. The atoms described are any H, any hydroxyl's O, the nearest metal to any H on metal and, where electrons are trapped, the nearby metal or pair of metals whose spheres gain most s electrons in r²SCAN. Beside an H, those must also match the metals that hold the electrons in our DFT code. If that leaves no O or no metal, the most changed one is added, which is that within 4 Å whose 1s level the defect moves most, up or down. In, Ga and Zn count as bonded to O within 2.65, 2.35 and 2.5 Å, and to H within 2.45, 2.2 and 2.25, and H to O within 1.3.", "film's_making": "The film is modelled by 8 cubic, periodic and stoichiometric cells of 174 atoms, with no surface and no hydrogen of their own. A learned potential cooled each from a melt, at 10 K/ps from 1,900 to 700 K, at no pressure. r²SCAN relaxed the cells to zero pressure, though a cube keeps a shear stress of about 1 GPa, and aged them: it put a vacancy (neutral, and +2) or a proton at each O, or a hydride beside each metal atom, relaxed, undid that and relaxed again, and kept any form that was over 0.04 eV lower with no O–O or metal–metal bond. A wider search can still find lower ones. A sputtered or ALD film isn't made so, and its structure may differ.", "known_errors": "Against PySCF's r²SCAN with all electrons in 11 small molecules, the gradients at In, Ga and Zn were on average 10 to 12% too small with the usual potentials, and 2 to 4% with semicore ones, which free the next s and p shells. With either they were about 4% too small at O, and 3% too large at H. In four cells of amorphous InGaZnO₄, semicore potentials raised In's by 10%, Ga's by 9% and Zn's by 4%. No value here is corrected for that. In five defects' cells with the usual potentials, a cutoff of 600 eV or four k-points moved an element's in r²SCAN by under 1% on average. No larger cell was tried, and no second code has repeated a film.", "lab_check": "Against seven measured couplings of Zn, Ga and O in crystalline oxides and hydroxides, r²SCAN's median miss was 20%, which misses our bar of 15%, LAK's 20% and HSE06's 18%. r²SCAN's were 20 to 26% too small at three Ga, 43% at the one Zn, and up to 17% too large at three O. With semicore potentials, which we tried afterwards, its median miss was 18%. We found none at In or H, or in a film.", "series": "Quadrupole couplings: added H atoms in amorphous In–Ga–Zn oxide (In:Ga:Zn = 3:2:1)", "cell": {"name": "cell 2, site 82", "atoms_with_no_defect": "In36 Ga24 Zn12 O102", "side_Å": 13.08, "film's_density_g/cm³": 6.15}, "charge": "−1", "hydrogen_is": "a hydroxyl", "atoms_within_4_Å_of_the_defect_or_described_below,_by_their_numbers_in_this_cell,_xyz_in_Å": "H 174: 0.00 0.00 0.00; O 82: 0.87 -0.45 -0.05; O 140: -0.31 1.73 0.80; Zn 67: 1.60 1.56 0.32; In 3: 0.76 -1.68 -1.76; O 88: -1.17 -0.80 -2.18; Ga 38: -0.74 0.90 2.37; O 143: 0.44 -0.44 2.78; In 1: 0.85 -2.16 1.64; O 154: -1.05 1.99 -2.17; O 87: -2.34 0.06 2.16; In 12: -1.83 2.80 -0.26; O 132: -1.16 -2.87 1.60; O 94: 1.79 2.74 -1.31; O 173: 0.49 -3.50 -0.69; O 163: 2.63 -0.99 -2.41; O 108: 3.66 0.74 -0.31; Ga 46: -1.13 0.53 -3.53; Ga 44: 0.55 2.72 -2.63; Zn 60: -3.40 0.69 -1.86; O 121: -3.63 1.54 -0.14; In 10: 2.56 -3.95 0.14", "about_this_form": ["In r²SCAN this form's highest filled level lies over the conduction edge or within 0.3 eV of it, so in a larger cell the band may take its electrons.", "Its H is bonded as at charge +1, and metals nearby trap the two further electrons. Except in Ga-rich films with no In, such forms nearly always lie over their site's form at +1 in HSE06, even with the Fermi level at the conduction edge."], "nuclei": [{"nucleus": "²H of atom 174", "is": "a hydroxyl's H", "neighbours_(and_how_many_O_each_metal_has)": "nearest O at 0.979 and 1.93 Å; its O has In at 2.10 Å (5 O), Zn at 2.17 Å (5 O), In at 2.41 Å (4 O)", "C_Q_MHz": {"r²SCAN": 0.257, "LAK": 0.256, "HSE06": 0.259}, "η": {"r²SCAN": 0.01, "LAK": 0.02, "HSE06": 0.01}}, {"nucleus": "¹⁷O of atom 82", "is": "a hydroxyl's O", "neighbours_(and_how_many_O_each_metal_has)": "In at 2.10 Å (5 O), Zn at 2.17 Å (5 O), In at 2.41 Å (4 O); H at 0.979 Å", "from_the_defect_Å": 0.98, "in_the_perfect_film": "Zn at 2.01 Å (5 O), In at 2.04 Å (5 O), In at 2.10 Å (5 O)", "moved_from_there_Å": 0.6, "in_the_perfect_film_in_r²SCAN": {"C_Q_MHz": 4.12, "η": 0.05}, "C_Q_MHz": {"r²SCAN": -5.1, "LAK": -5.42, "HSE06": -5.14}, "η": {"r²SCAN": 0.45, "LAK": 0.39, "HSE06": 0.5}}, {"nucleus": "¹¹⁵In of atom 1", "is": "a metal with a share of the trapped electrons", "neighbours": "O at 2.10, 2.13, 2.35 and 2.41 Å; nearest metal In at 2.89 Å", "from_the_defect_Å": 2.85, "in_the_perfect_film": "O at 2.07, 2.10, 2.11, 2.11 and 2.22 Å; nearest metal Zn at 2.94 Å", "moved_from_there_Å": 0.33, "s_electrons_gained_in_r²SCAN": 0.15, "in_the_perfect_film_in_r²SCAN": {"C_Q_MHz": 247, "η": 0.2}, "C_Q_MHz": {"r²SCAN": -303, "LAK": -320, "HSE06": -333}, "η": {"r²SCAN": 0.64, "LAK": 0.62, "HSE06": 0.61}}, {"nucleus": "¹¹⁵In of atom 10", "is": "a metal with a share of the trapped electrons", "neighbours": "O at 2.22, 2.24, 2.26, 2.27, 2.30 and 2.58 Å; nearest metal In at 2.89 Å", "from_the_defect_Å": 4.71, "in_the_perfect_film": "O at 2.12, 2.16, 2.16, 2.18, 2.24 and 2.27 Å; nearest metal Ga at 2.95 Å", "moved_from_there_Å": 0.29, "s_electrons_gained_in_r²SCAN": 0.06, "in_the_perfect_film_in_r²SCAN": {"C_Q_MHz": 157, "η": 0.81}, "C_Q_MHz": {"r²SCAN": 177, "LAK": 180, "HSE06": 189}, "η": {"r²SCAN": 0.83, "LAK": 0.89, "HSE06": 0.86}}], "other_atoms_within_4_Å": {"columns": "the atom (and its neighbours), its distance from the defect in Å, C_Q in MHz in the perfect film in r²SCAN, the same here in r²SCAN, LAK and HSE06, and η here in r²SCAN", "rows": ["O 140 (InGaZn) 1.93 5.21 4.60 4.31 4.77 0.26", "Zn 67 (5 O) 2.26 13.9 -15.4 -15.8 -16.1 0.56", "In 3 (5 O) 2.54 -256 -135 -134 -142 0.56", "O 88 (InGa2) 2.60 3.55 3.10 2.88 3.24 0.67", "Ga 38 (4 O) 2.64 11.7 8.1 8.2 8.7 0.84", "O 143 (InGaZn) 2.85 3.90 4.22 3.88 4.39 0.88", "O 154 (InGa2) 3.12 5.43 5.63 5.22 5.90 0.14", "O 87 (In2Ga) 3.19 5.75 5.59 5.13 5.87 0.45", "In 12 (6 O) 3.36 -65 67 65 68 0.65", "O 132 (In3) 3.48 5.02 4.99 4.49 5.32 0.36", "O 94 (InGaZn) 3.52 -5.20 -5.29 -4.95 -5.55 0.82", "O 173 (In4) 3.60 -2.23 2.38 2.35 2.67 0.63", "O 163 (In2GaZn) 3.70 1.52 2.43 -2.32 2.57 0.97", "O 108 (In2GaZn) 3.74 4.42 -3.56 -3.40 -3.70 0.83", "Ga 46 (5 O) 3.75 11.1 9.6 9.7 10.0 0.99", "Ga 44 (4 O) 3.82 28.1 28.9 29.3 30.1 0.24", "Zn 60 (4 O) 3.94 35.0 34.4 34.9 -35.7 0.99", "O 121 (In3Zn) 3.95 -1.95 -1.97 -1.90 -2.03 0.67"]}, "run_times": ["r²SCAN ground state, with core levels and field gradients, in VASP, 2 runs (174 to 175 atoms): 671 to 723 s each on 16 vCPUs (AMD EPYC, Intel Xeon).", "LAK ground state, with core levels and field gradients, in VASP (175 atoms): 1,224 s on 16 vCPUs (AMD EPYC).", "HSE06 ground state, with core levels and field gradients, in VASP (175 atoms): 3,357 s on 16 vCPUs (Intel Xeon)."]}